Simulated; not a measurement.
{"formula": "RaV2(P2O7)2", "space_group": "P-1", "property": "orbital make-up of the electronic states", "method": {"name": "r²SCAN+U (U = 1 eV on V), with Löwdin's projections of the states", "program": "our DFT code", "known_error": "In our tests on eleven compounds of Cr to Ni, VASP's U, which acts on other orbitals than our DFT code's, gave the d states 1 to 9 points more of the valence edge, in one made the lowest empty state another band's, and moved the d states' centre up by up to 0.4 eV and the anion's p down by up to 0.6 in the five where those were compared, while another choice of orbitals often changes a share by 10 to 60% of itself."}, "notes": ["Our DFT code projects the states on free atoms' orbitals, made orthogonal by Löwdin's method, and our own script averages over energy, so counts and shares are approximate.", "A shell's centre is the mean energy of the middle 80% of its filled states, over all its element's atoms, and its marks are the means around their 10% and 90% points. Its count includes its share of the bonds, so a formally empty shell has one too.", "Energies are from the valence-band top, and states are counted down to −12 eV. A shell may have gaps between its marks, so its centre is a mean and needn't be a level. Weight in a distant band can pull a mark far out, and the centre too.", "The U lowers the filled states of the shell that it acts on and raises the empty ones, so these figures depend on its size.", "The shares of the highest filled and the lowest empty state are means over any states that are degenerate with them. Those within 0.3 eV can differ, since a flatter band nearby can outweigh that state.", "The rest of the states lies in shells that aren't named, such as most elements' outer s, or in no orbital, as between the atoms. Most metals' empty p shells aren't projected on, so their neighbours' counts and shares take in part of that weight.", "The empty d shell of Ra is projected on for the shares, and not for the counts.", "The d shell of Ra is wide enough to take in part of the neighbours' states, so its weight in the filled states can be too high.", "The values leave out spin–orbit coupling.", "The remaining notes are on the crystal's structure and ground state.", "Nearly all the compounds of Ra from which the hull is built are copies of like elements' compounds, so a missing competing phase is likelier than usual.", "In our tests on oxides, the gap in r²SCAN with a U missed measured ones by 0.5 eV on average, and was about as often too wide as too narrow.", "r²SCAN+U can choose the wrong magnetic order, or give one to a crystal that really has none."], "caution": "Some of these results are doubtful; see the notes after them.", "values": {"filled_shells": {"V 3d": {"electrons_per_atom": 3.0, "centre_eV": -2.37, "lower_mark_eV": -7.2, "upper_mark_eV": -0.2}, "P 3p": {"electrons_per_atom": 1.1, "centre_eV": -7.05, "lower_mark_eV": -10.3, "upper_mark_eV": -4.0}, "O 2p": {"electrons_per_atom": 5.0, "centre_eV": -4.66, "lower_mark_eV": -8.3, "upper_mark_eV": -2.4}}, "shares_within_0.3_eV_of_the_valence_band_top_percent": {"V 3d": 74, "O 2p": 23, "P 3p": 1, "the rest": 2}, "shares_within_0.3_eV_of_the_conduction_band_bottom_percent": {"V 3d": 85, "O 2p": 11, "P 3p": 1, "the rest": 2}, "shares_of_the_highest_filled_state_percent": {"V 3d": 68, "O 2p": 30, "the rest": 2}, "shares_of_the_lowest_empty_state_percent": {"V 3d": 87, "O 2p": 9, "P 3p": 2, "Ra 6d": 1, "the rest": 2}, "other_spins_edge_below_the_valence_band_top_eV": 1.85, "other_spins_edge_above_the_conduction_band_bottom_eV": 1.27, "top_and_bottom_have_opposite_spins": false}, "structure": {"cell": {"a": 6.192, "b": 6.347, "c": 7.982, "alpha": 96.72, "beta": 100.91, "gamma": 105.45}, "sites": [["Ra", "1a", 0, 0, 0], ["V", "2i", 0.3793, 0.6919, 0.2319], ["P", "2i", 0.1863, 0.4719, 0.8102], ["P", "2i", 0.4844, 0.2456, 0.3346], ["O", "2i", 0.0612, 0.6694, 0.2584], ["O", "2i", 0.2233, 0.6429, 0.9709], ["O", "2i", 0.2579, 0.6065, 0.6622], ["O", "2i", 0.3188, 0.3609, 0.2454], ["O", "2i", 0.334, 0.3144, 0.8397], ["O", "2i", 0.4365, 0.021, 0.2215], ["O", "2i", 0.4796, 0.2344, 0.5208]], "relaxed_in": "r²SCAN+U (U = 1 eV on V)", "starting_structure": "a guess, made by putting other elements into another crystal's structure, with its cell estimated from like compounds, by learned potentials and a fit to DFT's volumes"}, "ground_state": {"method": "r²SCAN+U", "program": "our DFT code", "energy_above_hull_meV_per_atom": 0, "magnetic_order": "ferromagnetic", "kind_of_order_is_decided_in_this_method": false}, "notes_on_the_results": {"notes": ["What a shell has below the lowest energy that is counted, as in the 2s bands of N, O and F, is left out, so its count can be short. That limit may run through a band here, so the marks and centres of P 3p may depend on it.", "The remaining notes are on the crystal's structure and ground state.", "The magnetic order is undecided, since the lowest states are too close to rank with confidence.", "The gap depends on the order: in r²SCAN+U and on the same k-points, another state, with opposed spins and no net moment, has a gap that is 0.18 eV wider.", "The electrons with a U may settle in several states, and this is the lowest that a search found in this cell."]}, "run_times": {"this_property": ["Our DFT code, r²SCAN+U single point with density of states, 2 runs (21 atoms, 80 k-points, 720-point k-mesh for the density of states, spin-polarised): 1.8 to 4.7 min each on 16 vCPUs.", "Of these, the runs added for the analysis of the shells (methods run: r²SCAN+U) used 75 vCPU-minutes.", "Of these, the runs added for the analysis of the band edges (methods run: r²SCAN+U) used 28 vCPU-minutes.", "A calculation may also rest on runs that weren't added for it."]}}